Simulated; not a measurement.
{"formula": "Y6BiSb2Te3", "space_group": "C2/m", "property": "optical response and colour of a metal", "method": {"name": "r²SCAN+rVV10", "program": "dft", "known_error": "In our tests on 21 metals, its reflectance near 633 nm missed the measured one by 4 percentage points in the median, but by 19 to 28 in copper, TiN and AuAl₂, and in an earlier test by 38 in VN."}, "notes": ["The spectrum is that of independent particles, without local fields or spin–orbit coupling. The free electrons' damping isn't calculated, but taken as 0.1 eV. The transitions between bands are smeared by 0.1 eV, and their lifetimes, which would smooth peaks and dips, are left out.", "A reflectance is a flat surface's at normal incidence, and the colour is that of its mirror reflection in daylight. They and ε are means over polarisations. The film is free-standing and has that mean ε, and the sunlight is AM1.5G. The sphere is far smaller than the wavelength, and a value for a range is a mean over photon energy.", "The lowest plasmon is taken as the first energy at which ε₁ rises through zero with an ε₂ under 2, or under 5 if that zero is sharp. The strongest peak of energy loss can lie far higher."], "structure": {"cell": {"a": 19.05, "b": 4.371, "c": 8.749, "beta": 103.05}, "sites": [["Y", "4i", 0.1669, 0, 0.0929], ["Y", "4i", 0.1695, 0, 0.5771], ["Y", "4i", 0.4965, 0, 0.7494], ["Bi", "2a", 0, 0, 0], ["Sb", "4i", 0.3331, 0, 0.6662], ["Te", "2c", 0, 0, 0.5], ["Te", "4i", 0.3345, 0, 0.1664]], "relaxed_in": "r²SCAN+rVV10", "starting_structure": "a calculated one from the Alexandria database"}, "values": {"unscreened_plasma_energy_of_free_electrons_eV": 4.14, "least_unscreened_plasma_energy_over_polarisations_eV": 3.82, "polarisation_of_plasmon_and_onset": "in the direction in which the crystal conducts best", "lowest_plasmon_eV": 1.32, "interband_onset_eV": null, "width_of_clear_window_above_plasmon_eV": 0.0, "reflectance_percent": {"450 nm": 34, "550 nm": 30, "633 nm": 26, "650 nm": 25}, "permittivity_at_633_nm": {"ε1": 7.4, "ε2": 4.7}, "interband_ε2": {"0.5 eV": 7.1, "0.75 eV": 2.2, "1 eV": 1.1, "1.25 eV": 0.78, "1.5 eV": 2.3, "2 eV": 4.8, "3 eV": 8.6, "5 eV": 10}, "colour_CIELAB": {"L*": 62, "a*": -3, "b*": -5, "C*": 6}, "sunlight_absorbed_by_an_opaque_piece_percent": 58, "daylight_through_a_10_nm_film_percent": 51, "width_of_hyperbolic_range_eV": 0.0, "absorption_of_a_small_sphere_in_water_um2_per_um3": {"400 to 700 nm": 11, "700 to 1350 nm": 17}, "mean_interband_ε2_from_800_to_2500_nm": 2.0}, "ground_state": {"method": "r²SCAN+rVV10", "program": "dft", "energy_above_hull_meV_per_atom": 3, "magnetic_order": "none"}, "notes_on_the_results": {"notes": ["The free electrons' plasma energy is 4.14 eV (4.4 at 5° from a, 4.2 along b and 3.8 nearly perpendicular to the ab plane). The plasmon is given for light polarised in the direction in which the crystal conducts best. With the transitions between bands, the lowest plasmon lies at 1.32 eV, where that polarisation's ε₁ rises through zero and ε₂, with the free electrons' part, is 1.8.", "Up to 8 eV, the mean ε₂ of the transitions between bands has a local peak of 10 at 4.8 eV. For light polarised in the direction in which the crystal conducts best, the ε₂ of the transitions between bands is already over 1 at 0.3 eV, the lowest energy that is looked at, so no onset is given. But it falls under 1 higher up. Counting only energies below 5 eV, it stays there longest from 1.05 eV, and that stretch ends at 1.33 eV. It stays under 1 from the plasmon up to 1.33 eV, which is a clear window of 0.00 eV, less than the transitions are smeared by.", "Between 0.5 and 5 eV, a small sphere of it in water absorbs with its most prominent peak at 1.20 eV, where its cross-section for each volume is 74 μm² per μm³ and ε is −3.4 + 1.5i. The sphere's plasmon needs ε₁ near −3.5 and a small ε₂.", "From 5.43 eV to 5.80 eV, ε₁ is negative for one polarisation and positive for another, and that is the widest of several such stretches. But to count as hyperbolic it has to be larger in size than ε₂ in both, and no such range is 0.05 eV wide. Within that stretch it comes nearest at 5.64 eV, where ε is −1.3 + 8.6i along b and 0.59 + 7.8i at 34° from c."]}, "run_times": {"this_property": ["r²SCAN+rVV10 single point with independent-particle optics (12 atoms, 200 k-points, 100-point k-mesh for the optics, 207 bands, k·p interpolation between the k-points): 99 s on 16 vCPUs (AMD EPYC)."]}}